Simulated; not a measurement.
{"series": "A molecule breaks one of a surface atom's bonds (the etchant: H₂O; the proton's relay: none; the atom's end groups: (OH); the atom's bonds to the solid: 3; the kind of bond: one to the solid)", "what_changes": "the surface and its site, and where an atom has unlike bonds the one that breaks", "about": "These values are gathered from the members' own records, and the series may have further members that aren't given here. A pair of members is compared in the methods that have both. The methods disagree on it if two put it in opposite orders, each by more than any stated margin, and it's otherwise too close to tell if one is within that margin. Signs are counted likewise. A percentage is null where the mean size is within the margin. Agreement between methods doesn't show that they're right.", "quantities": [{"quantity": "the barrier from the lowest earlier minimum on the surface to the saddle, in eV", "methods_and_checks": [{"for": ["Si(100)-(2×1), with one H on each dimer atom; site 1; (*Si)₂(*SiH)Si(OH); bond to *SiH (a dimer bond)", "Si(100)-(2×1), with one OH and one H on each dimer, and every OH on the same side of the row; site 1; (*Si)₂(*SiH)Si(OH); bond to *Si (a back bond)", "Si(100)-(2×1), with one OH and one H on each dimer, and every OH on the same side of the row; site 1; (*Si)₂(*SiH)Si(OH); bond to *SiH (a dimer bond)", "Si₀.₅Ge₀.₅(100), with OH on each dimer's Si and H on its Ge, on alternate sides of the row; site 6; (*GeH)(*Si)₂Si(OH); bond to *Si (a back bond)", "amorphous SiO₂ with 4.1 OH per nm²; site 1; (*O)₃Si(OH); bond to *O (a back bond)", "amorphous SiO₂ with 4.1 OH per nm²; site 3; (*O)₃Si(OH); bond to *O (a back bond)", "α-cristobalite SiO₂(101) with 4.9 single silanols per nm²; site 1; (*O)₃Si(OH); bond to *O (a back bond)"], "about": "Plane-wave PAW DFT on slabs in the DFT code, with no zero-point terms. A learned potential proposed the structures, r²SCAN+rVV10 converged them, and any other method is a single point on those. Where 17 saddles from the same search were set against experiments, mostly for small molecules on silicon and metals, r²SCAN+rVV10's energy from the gas was off by 0.38 eV on average (70% of their mean size), and too low in 16. Against seven measured activation energies of eliminations from silanes, halodisilanes and germanes in the gas, r²SCAN+rVV10 with zero-point terms was off by 0.18 eV on average (8%), and missed our mark on the changes between like reactions (0.28 eV off, or about 100% of their mean size). On those molecules ωB97M-V (7%) and CCSD(T) (5%) met our marks. The highest step of one atom's removal didn't predict the measured activation energies of eight whole etches of Si and SiO₂, and missed our mark. Three of those, all by halogens or their atoms, had a stage for which no path to a stable product was found, and the other five were off by 0.8 eV on average (about 80%). RPBE has no dispersion term, so can put a state that dispersion binds, as it does a large adsorbed molecule, far too high. The methods' agreement is therefore also counted without it. A value “on a cluster” is a hybrid's on the slab, corrected to the named method on a cluster that is cut from it, and so isn't independent of that hybrid's."}, {"for": ["Si₀.₅Ge₀.₅(100), with OH on each dimer's Si and H on its Ge, on alternate sides of the row; site 6; (*GeH)(*Si)₂Si(OH); bond to *GeH (a dimer bond)", "Si₀.₅Ge₀.₅(100)-(2×1), with one H on each dimer atom; site 1; (*Ge)₂(*SiH)Ge(OH); bond to *SiH (a dimer bond)"], "about": "Plane-wave PAW DFT on slabs in the DFT code, with no zero-point terms. A learned potential proposed the structures, r²SCAN+rVV10 converged them, and any other method is a single point on those. Where 17 saddles from the same search were set against experiments, mostly for small molecules on silicon and metals, r²SCAN+rVV10's energy from the gas was off by 0.38 eV on average (70% of their mean size), and too low in 16. Against seven measured activation energies of eliminations from silanes, halodisilanes and germanes in the gas, r²SCAN+rVV10 with zero-point terms was off by 0.18 eV on average (8%), and missed our mark on the changes between like reactions (0.28 eV off, or about 100% of their mean size). On those molecules ωB97M-V (7%) and CCSD(T) (5%) met our marks. The highest step of one atom's removal didn't predict the measured activation energies of eight whole etches of Si and SiO₂, and missed our mark. Three of those, all by halogens or their atoms, had a stage for which no path to a stable product was found, and the other five were off by 0.8 eV on average (about 80%). RPBE has no dispersion term, so can put a state that dispersion binds, as it does a large adsorbed molecule, far too high. The methods' agreement is therefore also counted without it."}], "members": [{"member": "Si(100)-(2×1), with one H on each dimer atom; site 1; (*Si)₂(*SiH)Si(OH); bond to *SiH (a dimer bond)", "note": "Its own record lists a doubt.", "r²SCAN+rVV10": 1.39, "CCSD(T) on a cluster": 1.49, "HSE06-D3(BJ)": 1.39, "rev-vdW-DF2": 1.34, "RPBE": 1.56, "ωB97M-V": 1.38}, {"member": "Si(100)-(2×1), with one OH and one H on each dimer, and every OH on the same side of the row; site 1; (*Si)₂(*SiH)Si(OH); bond to *Si (a back bond)", "r²SCAN+rVV10": 1.61, "CCSD(T) on a cluster": 1.77, "HSE06-D3(BJ)": 1.65, "rev-vdW-DF2": 1.59, "RPBE": 1.75, "ωB97M-V": 1.65}, {"member": "Si(100)-(2×1), with one OH and one H on each dimer, and every OH on the same side of the row; site 1; (*Si)₂(*SiH)Si(OH); bond to *SiH (a dimer bond)", "r²SCAN+rVV10": 1.45, "CCSD(T) on a cluster": 1.62, "HSE06-D3(BJ)": 1.48, "rev-vdW-DF2": 1.42, "RPBE": 1.72, "ωB97M-V": 1.52}, {"member": "Si₀.₅Ge₀.₅(100), with OH on each dimer's Si and H on its Ge, on alternate sides of the row; site 6; (*GeH)(*Si)₂Si(OH); bond to *GeH (a dimer bond)", "note": "Its own record lists a doubt.", "r²SCAN+rVV10": 1.3, "HSE06-D3(BJ)": 1.35, "rev-vdW-DF2": 1.26, "RPBE": 1.4, "ωB97M-V": 1.35}, {"member": "Si₀.₅Ge₀.₅(100), with OH on each dimer's Si and H on its Ge, on alternate sides of the row; site 6; (*GeH)(*Si)₂Si(OH); bond to *Si (a back bond)", "note": "Its own record lists a doubt.", "r²SCAN+rVV10": 1.65, "CCSD(T) on a cluster": 1.8, "HSE06-D3(BJ)": 1.66, "rev-vdW-DF2": 1.61, "RPBE": 1.72, "ωB97M-V": 1.7}, {"member": "Si₀.₅Ge₀.₅(100)-(2×1), with one H on each dimer atom; site 1; (*Ge)₂(*SiH)Ge(OH); bond to *SiH (a dimer bond)", "note": "Its own record lists a doubt.", "r²SCAN+rVV10": 1.43, "HSE06-D3(BJ)": 1.45, "rev-vdW-DF2": 1.32, "RPBE": 1.43, "ωB97M-V": 1.55}, {"member": "amorphous SiO₂ with 4.1 OH per nm²; site 1; (*O)₃Si(OH); bond to *O (a back bond)", "note": "Its own record lists a doubt.", "r²SCAN+rVV10": 1.6, "CCSD(T) on a cluster": 1.73, "HSE06-D3(BJ)": 1.71, "rev-vdW-DF2": 1.57, "RPBE": 1.79, "ωB97M-V": 1.58}, {"member": "amorphous SiO₂ with 4.1 OH per nm²; site 3; (*O)₃Si(OH); bond to *O (a back bond)", "note": "Its own record lists a doubt.", "r²SCAN+rVV10": 1.71, "CCSD(T) on a cluster": 1.86, "HSE06-D3(BJ)": 1.82, "rev-vdW-DF2": 1.68, "RPBE": 1.8, "ωB97M-V": 1.78}, {"member": "α-cristobalite SiO₂(101) with 4.9 single silanols per nm²; site 1; (*O)₃Si(OH); bond to *O (a back bond)", "r²SCAN+rVV10": 1.67, "CCSD(T) on a cluster": 1.85, "HSE06-D3(BJ)": 1.76, "rev-vdW-DF2": 1.63, "RPBE": 1.83, "ωB97M-V": 1.75}], "agreement": {"margin": 0.03, "all methods but CCSD(T) on a cluster and RPBE": {"on_each_member's_sign": {"agree": 9, "disagree": 0}, "on_each_pair's_order": {"agree": 27, "disagree": 2, "too_close_to_tell": 7}}, "all methods": {"on_each_member's_sign": {"agree": 9, "disagree": 0}, "on_each_pair's_order": {"agree": 23, "disagree": 3, "too_close_to_tell": 10}}, "HSE06-D3(BJ) against r²SCAN+rVV10": {"on_each_member's_sign": {"agree": 9, "disagree": 0}, "on_each_pair's_order": {"agree": 31, "disagree": 1, "too_close_to_tell": 4}, "mean_difference": 0.0511, "mean_absolute_difference_as_percent_of_the_mean_size": 3.3, "mean_absolute_difference_in_changes_between_members_as_percent_of_their_mean_size": 29.2}, "rev-vdW-DF2 against r²SCAN+rVV10": {"on_each_member's_sign": {"agree": 9, "disagree": 0}, "on_each_pair's_order": {"agree": 31, "disagree": 0, "too_close_to_tell": 5}, "mean_difference": -0.0433, "mean_absolute_difference_as_percent_of_the_mean_size": 2.8, "mean_absolute_difference_in_changes_between_members_as_percent_of_their_mean_size": 14.6}, "ωB97M-V against r²SCAN+rVV10": {"on_each_member's_sign": {"agree": 9, "disagree": 0}, "on_each_pair's_order": {"agree": 30, "disagree": 0, "too_close_to_tell": 6}, "mean_difference": 0.05, "mean_absolute_difference_as_percent_of_the_mean_size": 3.7, "mean_absolute_difference_in_changes_between_members_as_percent_of_their_mean_size": 29.5}, "RPBE against r²SCAN+rVV10": {"on_each_member's_sign": {"agree": 9, "disagree": 0}, "on_each_pair's_order": {"agree": 25, "disagree": 2, "too_close_to_tell": 9}, "mean_difference": 0.132, "mean_absolute_difference_as_percent_of_the_mean_size": 8.6, "mean_absolute_difference_in_changes_between_members_as_percent_of_their_mean_size": 53.9}, "CCSD(T) on a cluster against r²SCAN+rVV10": {"on_each_member's_sign": {"agree": 7, "disagree": 0}, "on_each_pair's_order": {"agree": 17, "disagree": 0, "too_close_to_tell": 4}, "mean_difference": 0.149, "mean_absolute_difference_as_percent_of_the_mean_size": 9.4, "mean_absolute_difference_in_changes_between_members_as_percent_of_their_mean_size": 22.8}}}, {"quantity": "the largest rise on the whole way from the reactants to the products, any desorption included, in eV", "methods_and_checks": [{"for": ["Si(100)-(2×1), with one H on each dimer atom; site 1; (*Si)₂(*SiH)Si(OH); bond to *SiH (a dimer bond)", "Si(100)-(2×1), with one OH and one H on each dimer, and every OH on the same side of the row; site 1; (*Si)₂(*SiH)Si(OH); bond to *Si (a back bond)", "Si(100)-(2×1), with one OH and one H on each dimer, and every OH on the same side of the row; site 1; (*Si)₂(*SiH)Si(OH); bond to *SiH (a dimer bond)", "Si₀.₅Ge₀.₅(100), with OH on each dimer's Si and H on its Ge, on alternate sides of the row; site 6; (*GeH)(*Si)₂Si(OH); bond to *Si (a back bond)", "amorphous SiO₂ with 4.1 OH per nm²; site 1; (*O)₃Si(OH); bond to *O (a back bond)", "amorphous SiO₂ with 4.1 OH per nm²; site 3; (*O)₃Si(OH); bond to *O (a back bond)", "α-cristobalite SiO₂(101) with 4.9 single silanols per nm²; site 1; (*O)₃Si(OH); bond to *O (a back bond)"], "about": "Plane-wave PAW DFT on slabs in the DFT code, with no zero-point terms. A learned potential proposed the structures, r²SCAN+rVV10 converged them, and any other method is a single point on those. Where 17 saddles from the same search were set against experiments, mostly for small molecules on silicon and metals, r²SCAN+rVV10's energy from the gas was off by 0.38 eV on average (70% of their mean size), and too low in 16. Against seven measured activation energies of eliminations from silanes, halodisilanes and germanes in the gas, r²SCAN+rVV10 with zero-point terms was off by 0.18 eV on average (8%), and missed our mark on the changes between like reactions (0.28 eV off, or about 100% of their mean size). On those molecules ωB97M-V (7%) and CCSD(T) (5%) met our marks. The highest step of one atom's removal didn't predict the measured activation energies of eight whole etches of Si and SiO₂, and missed our mark. Three of those, all by halogens or their atoms, had a stage for which no path to a stable product was found, and the other five were off by 0.8 eV on average (about 80%). RPBE has no dispersion term, so can put a state that dispersion binds, as it does a large adsorbed molecule, far too high. The methods' agreement is therefore also counted without it. A value “on a cluster” is a hybrid's on the slab, corrected to the named method on a cluster that is cut from it, and so isn't independent of that hybrid's."}, {"for": ["Si₀.₅Ge₀.₅(100), with OH on each dimer's Si and H on its Ge, on alternate sides of the row; site 6; (*GeH)(*Si)₂Si(OH); bond to *GeH (a dimer bond)", "Si₀.₅Ge₀.₅(100)-(2×1), with one H on each dimer atom; site 1; (*Ge)₂(*SiH)Ge(OH); bond to *SiH (a dimer bond)"], "about": "Plane-wave PAW DFT on slabs in the DFT code, with no zero-point terms. A learned potential proposed the structures, r²SCAN+rVV10 converged them, and any other method is a single point on those. Where 17 saddles from the same search were set against experiments, mostly for small molecules on silicon and metals, r²SCAN+rVV10's energy from the gas was off by 0.38 eV on average (70% of their mean size), and too low in 16. Against seven measured activation energies of eliminations from silanes, halodisilanes and germanes in the gas, r²SCAN+rVV10 with zero-point terms was off by 0.18 eV on average (8%), and missed our mark on the changes between like reactions (0.28 eV off, or about 100% of their mean size). On those molecules ωB97M-V (7%) and CCSD(T) (5%) met our marks. The highest step of one atom's removal didn't predict the measured activation energies of eight whole etches of Si and SiO₂, and missed our mark. Three of those, all by halogens or their atoms, had a stage for which no path to a stable product was found, and the other five were off by 0.8 eV on average (about 80%). RPBE has no dispersion term, so can put a state that dispersion binds, as it does a large adsorbed molecule, far too high. The methods' agreement is therefore also counted without it."}], "members": [{"member": "Si(100)-(2×1), with one H on each dimer atom; site 1; (*Si)₂(*SiH)Si(OH); bond to *SiH (a dimer bond)", "note": "Its own record lists a doubt.", "r²SCAN+rVV10": 1.39, "CCSD(T) on a cluster": 1.49, "HSE06-D3(BJ)": 1.39, "rev-vdW-DF2": 1.34, "RPBE": 1.56, "ωB97M-V": 1.38}, {"member": "Si(100)-(2×1), with one OH and one H on each dimer, and every OH on the same side of the row; site 1; (*Si)₂(*SiH)Si(OH); bond to *Si (a back bond)", "r²SCAN+rVV10": 1.61, "CCSD(T) on a cluster": 1.77, "HSE06-D3(BJ)": 1.65, "rev-vdW-DF2": 1.59, "RPBE": 1.75, "ωB97M-V": 1.65}, {"member": "Si(100)-(2×1), with one OH and one H on each dimer, and every OH on the same side of the row; site 1; (*Si)₂(*SiH)Si(OH); bond to *SiH (a dimer bond)", "r²SCAN+rVV10": 1.45, "CCSD(T) on a cluster": 1.62, "HSE06-D3(BJ)": 1.48, "rev-vdW-DF2": 1.42, "RPBE": 1.72, "ωB97M-V": 1.52}, {"member": "Si₀.₅Ge₀.₅(100), with OH on each dimer's Si and H on its Ge, on alternate sides of the row; site 6; (*GeH)(*Si)₂Si(OH); bond to *GeH (a dimer bond)", "note": "Its own record lists a doubt.", "r²SCAN+rVV10": 1.3, "HSE06-D3(BJ)": 1.35, "rev-vdW-DF2": 1.26, "RPBE": 1.4, "ωB97M-V": 1.35}, {"member": "Si₀.₅Ge₀.₅(100), with OH on each dimer's Si and H on its Ge, on alternate sides of the row; site 6; (*GeH)(*Si)₂Si(OH); bond to *Si (a back bond)", "note": "Its own record lists a doubt.", "r²SCAN+rVV10": 1.65, "CCSD(T) on a cluster": 1.8, "HSE06-D3(BJ)": 1.66, "rev-vdW-DF2": 1.61, "RPBE": 1.72, "ωB97M-V": 1.7}, {"member": "Si₀.₅Ge₀.₅(100)-(2×1), with one H on each dimer atom; site 1; (*Ge)₂(*SiH)Ge(OH); bond to *SiH (a dimer bond)", "note": "Its own record lists a doubt.", "r²SCAN+rVV10": 1.43, "HSE06-D3(BJ)": 1.45, "rev-vdW-DF2": 1.32, "RPBE": 1.43, "ωB97M-V": 1.55}, {"member": "amorphous SiO₂ with 4.1 OH per nm²; site 1; (*O)₃Si(OH); bond to *O (a back bond)", "note": "Its own record lists a doubt.", "r²SCAN+rVV10": 1.6, "CCSD(T) on a cluster": 1.73, "HSE06-D3(BJ)": 1.71, "rev-vdW-DF2": 1.57, "RPBE": 1.79, "ωB97M-V": 1.58}, {"member": "amorphous SiO₂ with 4.1 OH per nm²; site 3; (*O)₃Si(OH); bond to *O (a back bond)", "note": "Its own record lists a doubt.", "r²SCAN+rVV10": 1.71, "CCSD(T) on a cluster": 1.86, "HSE06-D3(BJ)": 1.82, "rev-vdW-DF2": 1.68, "RPBE": 1.8, "ωB97M-V": 1.78}, {"member": "α-cristobalite SiO₂(101) with 4.9 single silanols per nm²; site 1; (*O)₃Si(OH); bond to *O (a back bond)", "r²SCAN+rVV10": 1.67, "CCSD(T) on a cluster": 1.85, "HSE06-D3(BJ)": 1.76, "rev-vdW-DF2": 1.63, "RPBE": 1.83, "ωB97M-V": 1.75}], "agreement": {"margin": 0.03, "all methods but CCSD(T) on a cluster and RPBE": {"on_each_member's_sign": {"agree": 9, "disagree": 0}, "on_each_pair's_order": {"agree": 27, "disagree": 2, "too_close_to_tell": 7}}, "all methods": {"on_each_member's_sign": {"agree": 9, "disagree": 0}, "on_each_pair's_order": {"agree": 23, "disagree": 3, "too_close_to_tell": 10}}, "HSE06-D3(BJ) against r²SCAN+rVV10": {"on_each_member's_sign": {"agree": 9, "disagree": 0}, "on_each_pair's_order": {"agree": 31, "disagree": 1, "too_close_to_tell": 4}, "mean_difference": 0.0511, "mean_absolute_difference_as_percent_of_the_mean_size": 3.3, "mean_absolute_difference_in_changes_between_members_as_percent_of_their_mean_size": 29.2}, "rev-vdW-DF2 against r²SCAN+rVV10": {"on_each_member's_sign": {"agree": 9, "disagree": 0}, "on_each_pair's_order": {"agree": 31, "disagree": 0, "too_close_to_tell": 5}, "mean_difference": -0.0433, "mean_absolute_difference_as_percent_of_the_mean_size": 2.8, "mean_absolute_difference_in_changes_between_members_as_percent_of_their_mean_size": 14.6}, "ωB97M-V against r²SCAN+rVV10": {"on_each_member's_sign": {"agree": 9, "disagree": 0}, "on_each_pair's_order": {"agree": 30, "disagree": 0, "too_close_to_tell": 6}, "mean_difference": 0.05, "mean_absolute_difference_as_percent_of_the_mean_size": 3.7, "mean_absolute_difference_in_changes_between_members_as_percent_of_their_mean_size": 29.5}, "RPBE against r²SCAN+rVV10": {"on_each_member's_sign": {"agree": 9, "disagree": 0}, "on_each_pair's_order": {"agree": 25, "disagree": 2, "too_close_to_tell": 9}, "mean_difference": 0.132, "mean_absolute_difference_as_percent_of_the_mean_size": 8.6, "mean_absolute_difference_in_changes_between_members_as_percent_of_their_mean_size": 53.9}, "CCSD(T) on a cluster against r²SCAN+rVV10": {"on_each_member's_sign": {"agree": 7, "disagree": 0}, "on_each_pair's_order": {"agree": 17, "disagree": 0, "too_close_to_tell": 4}, "mean_difference": 0.149, "mean_absolute_difference_as_percent_of_the_mean_size": 9.4, "mean_absolute_difference_in_changes_between_members_as_percent_of_their_mean_size": 22.8}}}, {"quantity": "the saddle's energy from the gas, in eV", "methods_and_checks": [{"for": ["Si(100)-(2×1), with one H on each dimer atom; site 1; (*Si)₂(*SiH)Si(OH); bond to *SiH (a dimer bond)", "Si(100)-(2×1), with one OH and one H on each dimer, and every OH on the same side of the row; site 1; (*Si)₂(*SiH)Si(OH); bond to *Si (a back bond)", "Si(100)-(2×1), with one OH and one H on each dimer, and every OH on the same side of the row; site 1; (*Si)₂(*SiH)Si(OH); bond to *SiH (a dimer bond)", "Si₀.₅Ge₀.₅(100), with OH on each dimer's Si and H on its Ge, on alternate sides of the row; site 6; (*GeH)(*Si)₂Si(OH); bond to *Si (a back bond)", "amorphous SiO₂ with 4.1 OH per nm²; site 1; (*O)₃Si(OH); bond to *O (a back bond)", "amorphous SiO₂ with 4.1 OH per nm²; site 3; (*O)₃Si(OH); bond to *O (a back bond)", "α-cristobalite SiO₂(101) with 4.9 single silanols per nm²; site 1; (*O)₃Si(OH); bond to *O (a back bond)"], "about": "Plane-wave PAW DFT on slabs in the DFT code, with no zero-point terms. A learned potential proposed the structures, r²SCAN+rVV10 converged them, and any other method is a single point on those. Where 17 saddles from the same search were set against experiments, mostly for small molecules on silicon and metals, r²SCAN+rVV10's energy from the gas was off by 0.38 eV on average (70% of their mean size), and too low in 16. Against seven measured activation energies of eliminations from silanes, halodisilanes and germanes in the gas, r²SCAN+rVV10 with zero-point terms was off by 0.18 eV on average (8%), and missed our mark on the changes between like reactions (0.28 eV off, or about 100% of their mean size). On those molecules ωB97M-V (7%) and CCSD(T) (5%) met our marks. The highest step of one atom's removal didn't predict the measured activation energies of eight whole etches of Si and SiO₂, and missed our mark. Three of those, all by halogens or their atoms, had a stage for which no path to a stable product was found, and the other five were off by 0.8 eV on average (about 80%). RPBE has no dispersion term, so can put a state that dispersion binds, as it does a large adsorbed molecule, far too high. The methods' agreement is therefore also counted without it. A value “on a cluster” is a hybrid's on the slab, corrected to the named method on a cluster that is cut from it, and so isn't independent of that hybrid's."}, {"for": ["Si₀.₅Ge₀.₅(100), with OH on each dimer's Si and H on its Ge, on alternate sides of the row; site 6; (*GeH)(*Si)₂Si(OH); bond to *GeH (a dimer bond)", "Si₀.₅Ge₀.₅(100)-(2×1), with one H on each dimer atom; site 1; (*Ge)₂(*SiH)Ge(OH); bond to *SiH (a dimer bond)"], "about": "Plane-wave PAW DFT on slabs in the DFT code, with no zero-point terms. A learned potential proposed the structures, r²SCAN+rVV10 converged them, and any other method is a single point on those. Where 17 saddles from the same search were set against experiments, mostly for small molecules on silicon and metals, r²SCAN+rVV10's energy from the gas was off by 0.38 eV on average (70% of their mean size), and too low in 16. Against seven measured activation energies of eliminations from silanes, halodisilanes and germanes in the gas, r²SCAN+rVV10 with zero-point terms was off by 0.18 eV on average (8%), and missed our mark on the changes between like reactions (0.28 eV off, or about 100% of their mean size). On those molecules ωB97M-V (7%) and CCSD(T) (5%) met our marks. The highest step of one atom's removal didn't predict the measured activation energies of eight whole etches of Si and SiO₂, and missed our mark. Three of those, all by halogens or their atoms, had a stage for which no path to a stable product was found, and the other five were off by 0.8 eV on average (about 80%). RPBE has no dispersion term, so can put a state that dispersion binds, as it does a large adsorbed molecule, far too high. The methods' agreement is therefore also counted without it."}], "members": [{"member": "Si(100)-(2×1), with one H on each dimer atom; site 1; (*Si)₂(*SiH)Si(OH); bond to *SiH (a dimer bond)", "note": "Its own record lists a doubt.", "r²SCAN+rVV10": 0.89, "CCSD(T) on a cluster": 1.04, "HSE06-D3(BJ)": 0.92, "rev-vdW-DF2": 0.88, "RPBE": 1.42, "ωB97M-V": 0.92}, {"member": "Si(100)-(2×1), with one OH and one H on each dimer, and every OH on the same side of the row; site 1; (*Si)₂(*SiH)Si(OH); bond to *Si (a back bond)", "r²SCAN+rVV10": 0.91, "CCSD(T) on a cluster": 1.15, "HSE06-D3(BJ)": 0.99, "rev-vdW-DF2": 0.94, "RPBE": 1.47, "ωB97M-V": 1.01}, {"member": "Si(100)-(2×1), with one OH and one H on each dimer, and every OH on the same side of the row; site 1; (*Si)₂(*SiH)Si(OH); bond to *SiH (a dimer bond)", "r²SCAN+rVV10": 0.79, "CCSD(T) on a cluster": 1.02, "HSE06-D3(BJ)": 0.85, "rev-vdW-DF2": 0.8, "RPBE": 1.41, "ωB97M-V": 0.91}, {"member": "Si₀.₅Ge₀.₅(100), with OH on each dimer's Si and H on its Ge, on alternate sides of the row; site 6; (*GeH)(*Si)₂Si(OH); bond to *GeH (a dimer bond)", "note": "Its own record lists a doubt.", "r²SCAN+rVV10": 0.66, "HSE06-D3(BJ)": 0.74, "rev-vdW-DF2": 0.67, "RPBE": 1.22, "ωB97M-V": 0.74}, {"member": "Si₀.₅Ge₀.₅(100), with OH on each dimer's Si and H on its Ge, on alternate sides of the row; site 6; (*GeH)(*Si)₂Si(OH); bond to *Si (a back bond)", "note": "Its own record lists a doubt.", "r²SCAN+rVV10": 0.98, "CCSD(T) on a cluster": 1.2, "HSE06-D3(BJ)": 1.04, "rev-vdW-DF2": 1.0, "RPBE": 1.51, "ωB97M-V": 1.08}, {"member": "Si₀.₅Ge₀.₅(100)-(2×1), with one H on each dimer atom; site 1; (*Ge)₂(*SiH)Ge(OH); bond to *SiH (a dimer bond)", "note": "Its own record lists a doubt.", "r²SCAN+rVV10": 0.93, "HSE06-D3(BJ)": 0.98, "rev-vdW-DF2": 0.88, "RPBE": 1.37, "ωB97M-V": 1.03}, {"member": "amorphous SiO₂ with 4.1 OH per nm²; site 1; (*O)₃Si(OH); bond to *O (a back bond)", "note": "Its own record lists a doubt.", "r²SCAN+rVV10": 0.85, "CCSD(T) on a cluster": 1.07, "HSE06-D3(BJ)": 0.97, "rev-vdW-DF2": 0.85, "RPBE": 1.34, "ωB97M-V": 0.92}, {"member": "amorphous SiO₂ with 4.1 OH per nm²; site 3; (*O)₃Si(OH); bond to *O (a back bond)", "note": "Its own record lists a doubt.", "r²SCAN+rVV10": 0.93, "CCSD(T) on a cluster": 1.16, "HSE06-D3(BJ)": 1.06, "rev-vdW-DF2": 0.94, "RPBE": 1.41, "ωB97M-V": 1.07}, {"member": "α-cristobalite SiO₂(101) with 4.9 single silanols per nm²; site 1; (*O)₃Si(OH); bond to *O (a back bond)", "r²SCAN+rVV10": 0.95, "CCSD(T) on a cluster": 1.19, "HSE06-D3(BJ)": 1.05, "rev-vdW-DF2": 0.95, "RPBE": 1.44, "ωB97M-V": 1.09}], "agreement": {"margin": 0.03, "all methods but CCSD(T) on a cluster and RPBE": {"on_each_member's_sign": {"agree": 9, "disagree": 0}, "on_each_pair's_order": {"agree": 21, "disagree": 1, "too_close_to_tell": 14}}, "all methods": {"on_each_member's_sign": {"agree": 9, "disagree": 0}, "on_each_pair's_order": {"agree": 16, "disagree": 5, "too_close_to_tell": 15}}, "HSE06-D3(BJ) against r²SCAN+rVV10": {"on_each_member's_sign": {"agree": 9, "disagree": 0}, "on_each_pair's_order": {"agree": 25, "disagree": 1, "too_close_to_tell": 10}, "mean_difference": 0.0789, "mean_absolute_difference_as_percent_of_the_mean_size": 9.0, "mean_absolute_difference_in_changes_between_members_as_percent_of_their_mean_size": 36.2}, "rev-vdW-DF2 against r²SCAN+rVV10": {"on_each_member's_sign": {"agree": 9, "disagree": 0}, "on_each_pair's_order": {"agree": 25, "disagree": 0, "too_close_to_tell": 11}, "mean_difference": 0.00222, "mean_absolute_difference_as_percent_of_the_mean_size": 1.8, "mean_absolute_difference_in_changes_between_members_as_percent_of_their_mean_size": 22.4}, "ωB97M-V against r²SCAN+rVV10": {"on_each_member's_sign": {"agree": 9, "disagree": 0}, "on_each_pair's_order": {"agree": 25, "disagree": 0, "too_close_to_tell": 11}, "mean_difference": 0.0978, "mean_absolute_difference_as_percent_of_the_mean_size": 11.2, "mean_absolute_difference_in_changes_between_members_as_percent_of_their_mean_size": 37.2}, "RPBE against r²SCAN+rVV10": {"on_each_member's_sign": {"agree": 9, "disagree": 0}, "on_each_pair's_order": {"agree": 19, "disagree": 3, "too_close_to_tell": 14}, "mean_difference": 0.522, "mean_absolute_difference_as_percent_of_the_mean_size": 59.6, "mean_absolute_difference_in_changes_between_members_as_percent_of_their_mean_size": 58.2}, "CCSD(T) on a cluster against r²SCAN+rVV10": {"on_each_member's_sign": {"agree": 7, "disagree": 0}, "on_each_pair's_order": {"agree": 15, "disagree": 0, "too_close_to_tell": 6}, "mean_difference": 0.219, "mean_absolute_difference_as_percent_of_the_mean_size": 24.3, "mean_absolute_difference_in_changes_between_members_as_percent_of_their_mean_size": 39.5}}}, {"quantity": "the adsorption energy, in eV", "methods_and_checks": [{"for": ["Si(100)-(2×1), with one H on each dimer atom; site 1; (*Si)₂(*SiH)Si(OH); bond to *SiH (a dimer bond)", "Si(100)-(2×1), with one OH and one H on each dimer, and every OH on the same side of the row; site 1; (*Si)₂(*SiH)Si(OH); bond to *Si (a back bond)", "Si(100)-(2×1), with one OH and one H on each dimer, and every OH on the same side of the row; site 1; (*Si)₂(*SiH)Si(OH); bond to *SiH (a dimer bond)", "Si₀.₅Ge₀.₅(100), with OH on each dimer's Si and H on its Ge, on alternate sides of the row; site 6; (*GeH)(*Si)₂Si(OH); bond to *Si (a back bond)", "amorphous SiO₂ with 4.1 OH per nm²; site 1; (*O)₃Si(OH); bond to *O (a back bond)", "amorphous SiO₂ with 4.1 OH per nm²; site 3; (*O)₃Si(OH); bond to *O (a back bond)", "α-cristobalite SiO₂(101) with 4.9 single silanols per nm²; site 1; (*O)₃Si(OH); bond to *O (a back bond)"], "about": "Plane-wave PAW DFT on slabs in the DFT code, with no zero-point terms. A learned potential proposed the structures, r²SCAN+rVV10 converged them, and any other method is a single point on those. Where 17 saddles from the same search were set against experiments, mostly for small molecules on silicon and metals, r²SCAN+rVV10's energy from the gas was off by 0.38 eV on average (70% of their mean size), and too low in 16. Against seven measured activation energies of eliminations from silanes, halodisilanes and germanes in the gas, r²SCAN+rVV10 with zero-point terms was off by 0.18 eV on average (8%), and missed our mark on the changes between like reactions (0.28 eV off, or about 100% of their mean size). On those molecules ωB97M-V (7%) and CCSD(T) (5%) met our marks. The highest step of one atom's removal didn't predict the measured activation energies of eight whole etches of Si and SiO₂, and missed our mark. Three of those, all by halogens or their atoms, had a stage for which no path to a stable product was found, and the other five were off by 0.8 eV on average (about 80%). RPBE has no dispersion term, so can put a state that dispersion binds, as it does a large adsorbed molecule, far too high. The methods' agreement is therefore also counted without it. A value “on a cluster” is a hybrid's on the slab, corrected to the named method on a cluster that is cut from it, and so isn't independent of that hybrid's."}, {"for": ["Si₀.₅Ge₀.₅(100), with OH on each dimer's Si and H on its Ge, on alternate sides of the row; site 6; (*GeH)(*Si)₂Si(OH); bond to *GeH (a dimer bond)", "Si₀.₅Ge₀.₅(100)-(2×1), with one H on each dimer atom; site 1; (*Ge)₂(*SiH)Ge(OH); bond to *SiH (a dimer bond)"], "about": "Plane-wave PAW DFT on slabs in the DFT code, with no zero-point terms. A learned potential proposed the structures, r²SCAN+rVV10 converged them, and any other method is a single point on those. Where 17 saddles from the same search were set against experiments, mostly for small molecules on silicon and metals, r²SCAN+rVV10's energy from the gas was off by 0.38 eV on average (70% of their mean size), and too low in 16. Against seven measured activation energies of eliminations from silanes, halodisilanes and germanes in the gas, r²SCAN+rVV10 with zero-point terms was off by 0.18 eV on average (8%), and missed our mark on the changes between like reactions (0.28 eV off, or about 100% of their mean size). On those molecules ωB97M-V (7%) and CCSD(T) (5%) met our marks. The highest step of one atom's removal didn't predict the measured activation energies of eight whole etches of Si and SiO₂, and missed our mark. Three of those, all by halogens or their atoms, had a stage for which no path to a stable product was found, and the other five were off by 0.8 eV on average (about 80%). RPBE has no dispersion term, so can put a state that dispersion binds, as it does a large adsorbed molecule, far too high. The methods' agreement is therefore also counted without it."}], "members": [{"member": "Si(100)-(2×1), with one H on each dimer atom; site 1; (*Si)₂(*SiH)Si(OH); bond to *SiH (a dimer bond)", "note": "Its own record lists a doubt.", "r²SCAN+rVV10": -0.5, "CCSD(T) on a cluster": -0.45, "HSE06-D3(BJ)": -0.48, "rev-vdW-DF2": -0.45, "RPBE": -0.13, "ωB97M-V": -0.46}, {"member": "Si(100)-(2×1), with one OH and one H on each dimer, and every OH on the same side of the row; site 1; (*Si)₂(*SiH)Si(OH); bond to *Si (a back bond)", "r²SCAN+rVV10": -0.7, "CCSD(T) on a cluster": -0.62, "HSE06-D3(BJ)": -0.66, "rev-vdW-DF2": -0.65, "RPBE": -0.28, "ωB97M-V": -0.63}, {"member": "Si(100)-(2×1), with one OH and one H on each dimer, and every OH on the same side of the row; site 1; (*Si)₂(*SiH)Si(OH); bond to *SiH (a dimer bond)", "r²SCAN+rVV10": -0.66, "CCSD(T) on a cluster": -0.6, "HSE06-D3(BJ)": -0.63, "rev-vdW-DF2": -0.62, "RPBE": -0.31, "ωB97M-V": -0.61}, {"member": "Si₀.₅Ge₀.₅(100), with OH on each dimer's Si and H on its Ge, on alternate sides of the row; site 6; (*GeH)(*Si)₂Si(OH); bond to *GeH (a dimer bond)", "note": "Its own record lists a doubt.", "r²SCAN+rVV10": -0.64, "HSE06-D3(BJ)": -0.6, "rev-vdW-DF2": -0.58, "RPBE": -0.18, "ωB97M-V": -0.61}, {"member": "Si₀.₅Ge₀.₅(100), with OH on each dimer's Si and H on its Ge, on alternate sides of the row; site 6; (*GeH)(*Si)₂Si(OH); bond to *Si (a back bond)", "note": "Its own record lists a doubt.", "r²SCAN+rVV10": -0.66, "CCSD(T) on a cluster": -0.6, "HSE06-D3(BJ)": -0.62, "rev-vdW-DF2": -0.61, "RPBE": -0.21, "ωB97M-V": -0.62}, {"member": "Si₀.₅Ge₀.₅(100)-(2×1), with one H on each dimer atom; site 1; (*Ge)₂(*SiH)Ge(OH); bond to *SiH (a dimer bond)", "note": "Its own record lists a doubt.", "r²SCAN+rVV10": -0.5, "HSE06-D3(BJ)": -0.47, "rev-vdW-DF2": -0.45, "RPBE": -0.06, "ωB97M-V": -0.53}, {"member": "amorphous SiO₂ with 4.1 OH per nm²; site 1; (*O)₃Si(OH); bond to *O (a back bond)", "note": "Its own record lists a doubt.", "r²SCAN+rVV10": -0.75, "CCSD(T) on a cluster": -0.66, "HSE06-D3(BJ)": -0.74, "rev-vdW-DF2": -0.72, "RPBE": -0.44, "ωB97M-V": -0.67}, {"member": "amorphous SiO₂ with 4.1 OH per nm²; site 3; (*O)₃Si(OH); bond to *O (a back bond)", "note": "Its own record lists a doubt.", "r²SCAN+rVV10": -0.78, "CCSD(T) on a cluster": -0.7, "HSE06-D3(BJ)": -0.76, "rev-vdW-DF2": -0.74, "RPBE": -0.39, "ωB97M-V": -0.71}, {"member": "α-cristobalite SiO₂(101) with 4.9 single silanols per nm²; site 1; (*O)₃Si(OH); bond to *O (a back bond)", "r²SCAN+rVV10": -0.73, "CCSD(T) on a cluster": -0.66, "HSE06-D3(BJ)": -0.71, "rev-vdW-DF2": -0.68, "RPBE": -0.39, "ωB97M-V": -0.66}], "agreement": {"margin": 0.03, "all methods but CCSD(T) on a cluster and RPBE": {"on_each_member's_sign": {"agree": 9, "disagree": 0}, "on_each_pair's_order": {"agree": 26, "disagree": 0, "too_close_to_tell": 10}}, "all methods": {"on_each_member's_sign": {"agree": 9, "disagree": 0}, "on_each_pair's_order": {"agree": 25, "disagree": 2, "too_close_to_tell": 9}}, "HSE06-D3(BJ) against r²SCAN+rVV10": {"on_each_member's_sign": {"agree": 9, "disagree": 0}, "on_each_pair's_order": {"agree": 28, "disagree": 0, "too_close_to_tell": 8}, "mean_difference": 0.0278, "mean_absolute_difference_as_percent_of_the_mean_size": 4.2, "mean_absolute_difference_in_changes_between_members_as_percent_of_their_mean_size": 11.0}, "rev-vdW-DF2 against r²SCAN+rVV10": {"on_each_member's_sign": {"agree": 9, "disagree": 0}, "on_each_pair's_order": {"agree": 28, "disagree": 0, "too_close_to_tell": 8}, "mean_difference": 0.0467, "mean_absolute_difference_as_percent_of_the_mean_size": 7.1, "mean_absolute_difference_in_changes_between_members_as_percent_of_their_mean_size": 8.1}, "ωB97M-V against r²SCAN+rVV10": {"on_each_member's_sign": {"agree": 9, "disagree": 0}, "on_each_pair's_order": {"agree": 26, "disagree": 0, "too_close_to_tell": 10}, "mean_difference": 0.0467, "mean_absolute_difference_as_percent_of_the_mean_size": 8.1, "mean_absolute_difference_in_changes_between_members_as_percent_of_their_mean_size": 31.1}, "RPBE against r²SCAN+rVV10": {"on_each_member's_sign": {"agree": 9, "disagree": 0}, "on_each_pair's_order": {"agree": 27, "disagree": 0, "too_close_to_tell": 9}, "mean_difference": 0.392, "mean_absolute_difference_as_percent_of_the_mean_size": 59.6, "mean_absolute_difference_in_changes_between_members_as_percent_of_their_mean_size": 55.5}, "CCSD(T) on a cluster against r²SCAN+rVV10": {"on_each_member's_sign": {"agree": 7, "disagree": 0}, "on_each_pair's_order": {"agree": 15, "disagree": 0, "too_close_to_tell": 6}, "mean_difference": 0.07, "mean_absolute_difference_as_percent_of_the_mean_size": 10.3, "mean_absolute_difference_in_changes_between_members_as_percent_of_their_mean_size": 16.5}}}, {"quantity": "the reaction energy, in eV", "methods_and_checks": [{"for": ["Si(100)-(2×1), with one H on each dimer atom; site 1; (*Si)₂(*SiH)Si(OH); bond to *SiH (a dimer bond)", "Si(100)-(2×1), with one OH and one H on each dimer, and every OH on the same side of the row; site 1; (*Si)₂(*SiH)Si(OH); bond to *Si (a back bond)", "Si(100)-(2×1), with one OH and one H on each dimer, and every OH on the same side of the row; site 1; (*Si)₂(*SiH)Si(OH); bond to *SiH (a dimer bond)", "Si₀.₅Ge₀.₅(100), with OH on each dimer's Si and H on its Ge, on alternate sides of the row; site 6; (*GeH)(*Si)₂Si(OH); bond to *Si (a back bond)", "amorphous SiO₂ with 4.1 OH per nm²; site 1; (*O)₃Si(OH); bond to *O (a back bond)", "amorphous SiO₂ with 4.1 OH per nm²; site 3; (*O)₃Si(OH); bond to *O (a back bond)", "α-cristobalite SiO₂(101) with 4.9 single silanols per nm²; site 1; (*O)₃Si(OH); bond to *O (a back bond)"], "about": "Plane-wave PAW DFT on slabs in the DFT code, with no zero-point terms. A learned potential proposed the structures, r²SCAN+rVV10 converged them, and any other method is a single point on those. Where 17 saddles from the same search were set against experiments, mostly for small molecules on silicon and metals, r²SCAN+rVV10's energy from the gas was off by 0.38 eV on average (70% of their mean size), and too low in 16. Against seven measured activation energies of eliminations from silanes, halodisilanes and germanes in the gas, r²SCAN+rVV10 with zero-point terms was off by 0.18 eV on average (8%), and missed our mark on the changes between like reactions (0.28 eV off, or about 100% of their mean size). On those molecules ωB97M-V (7%) and CCSD(T) (5%) met our marks. The highest step of one atom's removal didn't predict the measured activation energies of eight whole etches of Si and SiO₂, and missed our mark. Three of those, all by halogens or their atoms, had a stage for which no path to a stable product was found, and the other five were off by 0.8 eV on average (about 80%). RPBE has no dispersion term, so can put a state that dispersion binds, as it does a large adsorbed molecule, far too high. The methods' agreement is therefore also counted without it. A value “on a cluster” is a hybrid's on the slab, corrected to the named method on a cluster that is cut from it, and so isn't independent of that hybrid's."}, {"for": ["Si₀.₅Ge₀.₅(100), with OH on each dimer's Si and H on its Ge, on alternate sides of the row; site 6; (*GeH)(*Si)₂Si(OH); bond to *GeH (a dimer bond)", "Si₀.₅Ge₀.₅(100)-(2×1), with one H on each dimer atom; site 1; (*Ge)₂(*SiH)Ge(OH); bond to *SiH (a dimer bond)"], "about": "Plane-wave PAW DFT on slabs in the DFT code, with no zero-point terms. A learned potential proposed the structures, r²SCAN+rVV10 converged them, and any other method is a single point on those. Where 17 saddles from the same search were set against experiments, mostly for small molecules on silicon and metals, r²SCAN+rVV10's energy from the gas was off by 0.38 eV on average (70% of their mean size), and too low in 16. Against seven measured activation energies of eliminations from silanes, halodisilanes and germanes in the gas, r²SCAN+rVV10 with zero-point terms was off by 0.18 eV on average (8%), and missed our mark on the changes between like reactions (0.28 eV off, or about 100% of their mean size). On those molecules ωB97M-V (7%) and CCSD(T) (5%) met our marks. The highest step of one atom's removal didn't predict the measured activation energies of eight whole etches of Si and SiO₂, and missed our mark. Three of those, all by halogens or their atoms, had a stage for which no path to a stable product was found, and the other five were off by 0.8 eV on average (about 80%). RPBE has no dispersion term, so can put a state that dispersion binds, as it does a large adsorbed molecule, far too high. The methods' agreement is therefore also counted without it."}], "members": [{"member": "Si(100)-(2×1), with one H on each dimer atom; site 1; (*Si)₂(*SiH)Si(OH); bond to *SiH (a dimer bond)", "note": "Its own record lists a doubt.", "r²SCAN+rVV10": -1.12, "CCSD(T) on a cluster": -1.16, "HSE06-D3(BJ)": -0.98, "rev-vdW-DF2": -0.99, "RPBE": -0.39, "ωB97M-V": -1.23}, {"member": "Si(100)-(2×1), with one OH and one H on each dimer, and every OH on the same side of the row; site 1; (*Si)₂(*SiH)Si(OH); bond to *Si (a back bond)", "r²SCAN+rVV10": -0.61, "CCSD(T) on a cluster": -0.53, "HSE06-D3(BJ)": -0.4, "rev-vdW-DF2": -0.5, "RPBE": 0.08, "ωB97M-V": -0.63}, {"member": "Si(100)-(2×1), with one OH and one H on each dimer, and every OH on the same side of the row; site 1; (*Si)₂(*SiH)Si(OH); bond to *SiH (a dimer bond)", "r²SCAN+rVV10": -1.04, "CCSD(T) on a cluster": -1.03, "HSE06-D3(BJ)": -0.88, "rev-vdW-DF2": -0.89, "RPBE": -0.29, "ωB97M-V": -1.09}, {"member": "Si₀.₅Ge₀.₅(100), with OH on each dimer's Si and H on its Ge, on alternate sides of the row; site 6; (*GeH)(*Si)₂Si(OH); bond to *GeH (a dimer bond)", "note": "Its own record lists a doubt.", "r²SCAN+rVV10": -1.08, "HSE06-D3(BJ)": -0.93, "rev-vdW-DF2": -0.92, "RPBE": -0.34, "ωB97M-V": -1.13}, {"member": "Si₀.₅Ge₀.₅(100), with OH on each dimer's Si and H on its Ge, on alternate sides of the row; site 6; (*GeH)(*Si)₂Si(OH); bond to *Si (a back bond)", "note": "Its own record lists a doubt. It's to the lowest product found. The path's own is -0.62 eV in r²SCAN+rVV10.", "r²SCAN+rVV10": -0.67, "CCSD(T) on a cluster": -0.61, "HSE06-D3(BJ)": -0.48, "rev-vdW-DF2": -0.55, "RPBE": -0.03, "ωB97M-V": -0.71}, {"member": "Si₀.₅Ge₀.₅(100)-(2×1), with one H on each dimer atom; site 1; (*Ge)₂(*SiH)Ge(OH); bond to *SiH (a dimer bond)", "note": "Its own record lists a doubt.", "r²SCAN+rVV10": -0.41, "HSE06-D3(BJ)": -0.27, "rev-vdW-DF2": -0.3, "RPBE": 0.22, "ωB97M-V": -0.5}, {"member": "amorphous SiO₂ with 4.1 OH per nm²; site 1; (*O)₃Si(OH); bond to *O (a back bond)", "note": "Its own record lists a doubt. It's to the lowest product found. The path's own is -1.12 eV in r²SCAN+rVV10.", "r²SCAN+rVV10": -1.27, "CCSD(T) on a cluster": -1.19, "HSE06-D3(BJ)": -1.26, "rev-vdW-DF2": -1.22, "RPBE": -1.04, "ωB97M-V": -1.23}, {"member": "amorphous SiO₂ with 4.1 OH per nm²; site 3; (*O)₃Si(OH); bond to *O (a back bond)", "note": "Its own record lists a doubt. It's to the lowest product found. The path's own is -0.93 eV in r²SCAN+rVV10.", "r²SCAN+rVV10": -1.2, "CCSD(T) on a cluster": -1.15, "HSE06-D3(BJ)": -1.13, "rev-vdW-DF2": -1.11, "RPBE": -0.84, "ωB97M-V": -1.18}, {"member": "α-cristobalite SiO₂(101) with 4.9 single silanols per nm²; site 1; (*O)₃Si(OH); bond to *O (a back bond)", "note": "It's to the lowest product found, which is at another bond or site than the path. The path's own is +0.30 eV in r²SCAN+rVV10.", "r²SCAN+rVV10": -0.16, "CCSD(T) on a cluster": -0.05, "HSE06-D3(BJ)": -0.05, "rev-vdW-DF2": -0.06, "RPBE": 0.31, "ωB97M-V": -0.12}], "agreement": {"margin": 0.03, "all methods but CCSD(T) on a cluster and RPBE": {"on_each_member's_sign": {"agree": 9, "disagree": 0}, "on_each_pair's_order": {"agree": 33, "disagree": 1, "too_close_to_tell": 2}}, "all methods": {"on_each_member's_sign": {"agree": 5, "disagree": 3, "too_close_to_tell": 1}, "on_each_pair's_order": {"agree": 33, "disagree": 1, "too_close_to_tell": 2}}, "HSE06-D3(BJ) against r²SCAN+rVV10": {"on_each_member's_sign": {"agree": 9, "disagree": 0}, "on_each_pair's_order": {"agree": 36, "disagree": 0}, "mean_difference": 0.131, "mean_absolute_difference_as_percent_of_the_mean_size": 15.6, "mean_absolute_difference_in_changes_between_members_as_percent_of_their_mean_size": 15.4}, "rev-vdW-DF2 against r²SCAN+rVV10": {"on_each_member's_sign": {"agree": 9, "disagree": 0}, "on_each_pair's_order": {"agree": 35, "disagree": 0, "too_close_to_tell": 1}, "mean_difference": 0.113, "mean_absolute_difference_as_percent_of_the_mean_size": 13.5, "mean_absolute_difference_in_changes_between_members_as_percent_of_their_mean_size": 8.4}, "ωB97M-V against r²SCAN+rVV10": {"on_each_member's_sign": {"agree": 9, "disagree": 0}, "on_each_pair's_order": {"agree": 34, "disagree": 1, "too_close_to_tell": 1}, "mean_difference": -0.0289, "mean_absolute_difference_as_percent_of_the_mean_size": 6.1, "mean_absolute_difference_in_changes_between_members_as_percent_of_their_mean_size": 14.1}, "RPBE against r²SCAN+rVV10": {"on_each_member's_sign": {"agree": 5, "disagree": 3, "too_close_to_tell": 1}, "on_each_pair's_order": {"agree": 36, "disagree": 0}, "mean_difference": 0.582, "mean_absolute_difference_as_percent_of_the_mean_size": 69.3, "mean_absolute_difference_in_changes_between_members_as_percent_of_their_mean_size": 46.1}, "CCSD(T) on a cluster against r²SCAN+rVV10": {"on_each_member's_sign": {"agree": 7, "disagree": 0}, "on_each_pair's_order": {"agree": 19, "disagree": 0, "too_close_to_tell": 2}, "mean_difference": 0.05, "mean_absolute_difference_as_percent_of_the_mean_size": 7.1, "mean_absolute_difference_in_changes_between_members_as_percent_of_their_mean_size": 12.5}}}]}